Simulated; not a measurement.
{"formula": "Y3Sc", "space_group": "P6_3/mmc", "property": "Bader charges", "method": {"name": "r²SCAN, with Bader's analysis of an all-electron density by linearised augmented plane waves (LAPW), on the structure that was relaxed by PAW", "program": "The DFT code, after a first analysis in the DFT code", "known_error": "LAPW is used since a first analysis by PAW showed a very flat density between the atoms. There a small change of the density can create, remove or multiply the electrons outside the atoms, and the DFT code warns that even a small error or strain can change an atom's charge by over 1 e. We give no figure for LAPW's own error, and these values are for one functional, one volume and one k-mesh, and for its default basis. A larger basis can still change or remove a faint maximum."}, "notes": ["A Bader charge is not an oxidation state: in a salt it's usually smaller, and in an alloy it also counts how the atoms share the space.", "Our own script averages the atoms' charges, and gives any maximum of the density on a bond between two like atoms of a non-metal or metalloid to those atoms.", "Electrons between the atoms, as in an electride, count as an atom's unless the density has a maximum there.", "The remaining notes are on the crystal's structure and ground state.", "r²SCAN can give a metal moments that are too large, or that the real one lacks, and can choose the wrong order."], "structure": {"cell": {"a": 7.116, "c": 5.734}, "sites": [["Y", "6h", 0.8302, 0.6604, 0.25], ["Sc", "2c", "1/3", "2/3", 0.25]], "relaxed_in": "r²SCAN", "starting_structure": "a calculated one from the Alexandria database"}, "values": {"mean_charges_e": {"Y": 0.34, "Sc": -0.83}, "mean_basin_volumes_Å3": {"Y": 29.3, "Sc": 36.1}, "electrons_outside_the_atoms_per_formula_unit": 0.19}, "ground_state": {"method": "r²SCAN", "program": "dft", "energy_above_hull_meV_per_atom": 23, "magnetic_order": "ferromagnetic"}, "notes_on_the_results": {"notes": ["The density has maxima away from the nuclei, whose 0.19 electrons per formula unit belong to no atom.", "Those maxima are faint: on the way to a nearby nucleus the density falls by at most 0.077%. The charges of a formula unit's atoms add up to the electrons outside the atoms, and so depend on them too.", "No other run in this record confirms LAPW's figures.", "The LAPW run was spin-polarised, and its cell of 8 atoms ended with an absolute magnetisation of 5.71 μB, for the first analysis's 5.70."]}, "run_times": {"this_property": ["r²SCAN single point with Bader charges (8 atoms, 490 k-points, spin-polarised): 86 s on 4 vCPUs (AMD EPYC).", "r²SCAN all-electron LAPW single point with Bader charges (8 atoms, 490 k-points, spin-polarised): 5.6 min on 4 vCPUs (Intel Xeon).", "Together these used 28 vCPU-minutes."]}}